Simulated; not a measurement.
{"formula": "Ba2Au3In4Bi", "space_group": "P-4m2", "property": "Mössbauer parameters", "of": {"nucleus": "197Au"}, "method": {"name": "r²SCAN", "program": "dft", "known_error": "Those of linear gold(I) were 11 to 38% too small, and those of square-planar gold(III) up to 1.9 mm/s off, most of all where the measured one is near zero."}, "notes": ["Spin–orbit coupling is left out, which can move the gradients at and beside Au, In and Bi. In our tests it moved some heavy elements' by next to nothing, and Bi's in Bi₂Se₃ by over half.", "The line was fitted to shifts from −1.47 to +2.45 mm/s, so one outside that range may be further off."], "caution": "Some of these results are doubtful; see the notes after them.", "structure": {"cell": {"a": 4.887, "c": 11.651}, "sites": [["Ba", "2g", 0, 0.5, 0.2543], ["Au", "1a", 0, 0, 0], ["Au", "2g", 0, 0.5, 0.6211], ["In", "1c", 0.5, 0.5, 0.5], ["In", "1d", 0, 0, 0.5], ["In", "2g", 0, 0.5, 0.8552], ["Bi", "1b", 0.5, 0.5, 0]], "relaxed_in": "r²SCAN", "starting_structure": "a calculated one from the Alexandria database"}, "values": {"sites": {"Au1": {"isomer_shift_mm_per_s": null, "quadrupole_splitting_mm_per_s": -1.18, "Vzz_1e21_V_per_m2": -11.2, "asymmetry": 0, "Vzz_axis": "along c"}, "Au2": {"isomer_shift_mm_per_s": null, "quadrupole_splitting_mm_per_s": -0.04}}}, "ground_state": {"method": "r²SCAN", "program": "dft", "energy_above_hull_meV_per_atom": 58, "magnetic_order": "none"}, "notes_on_the_results": {"notes": ["The parameters are for atoms at rest. Velocities are for the γ ray of 77.3 keV. The splitting has the sign of eQVzz, for the ground level's tabulated quadrupole moment Q of +547 mb (Stone, IAEA, INDC(NDS)-0833, 2021). A site's number counts its element's sites in the structure's order.", "At Au1 the isomer shift comes out as +3.26 mm/s.", "At Au2 the isomer shift comes out as +3.89 mm/s.", "At Au2, a coarser mesh of k-points changes the quadrupole splitting by 0.04 mm/s.", "So its gradient, in 10²¹ V/m², isn't given as a value: Vzz = −0.38 along c (towards a neighbouring In) and η = 0.16.", "By Löwdin's projections in the DFT code, Au1's d orbitals hold 9.71 electrons, and dxy + dx²−y² − (dxz + dyz)/2 − dz² is +0.02, with z along the axis of Vzz; Au2's d orbitals hold 9.63 electrons, and dxy + dx²−y² − (dxz + dyz)/2 − dz² is −0.02, with z along the axis of Vzz. These counts move charge from anions to cations, so they compare only between sites with like neighbours, and to about 0.03 electron. A positive imbalance makes Vzz more positive, but uneven p orbitals, which aren't counted, often outweigh it.", "The isomer shift is against a source in Pt, from the density at the nucleus by a straight line that is fitted to the measured shifts of 12 sites. It misses those by nearly a fifth of their range, so the shift isn't given as a value."]}, "run_times": {"this_property": ["r²SCAN single point with electric field gradients (10 atoms, 1,440 k-points): 2.3 min on 4 vCPUs (Intel Xeon).", "r²SCAN single point with electric field gradients on a coarser k-mesh as a check (10 atoms, 648 k-points): 2.4 min on 4 vCPUs (Intel Xeon).", "r²SCAN single point (10 atoms, 294 k-points): 43 s on 4 vCPUs (AMD EPYC).", "Together these used 22 vCPU-minutes."]}}